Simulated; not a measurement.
{"series": "Guests making the same hops into vacancies of amorphous WSi₂, in which only the guest changes", "guest": "Ti", "host": "amorphous WSi₂", "what": "One Ti atom on a site of W, hopping into a vacancy of that site's element beside it. A real glass needn't diffuse by vacancies, which can close up, above all when it's warm.", "method": "Plane-wave PAW DFT in our DFT code, in neutral cells at the host's own lattice, with a Gaussian smearing of 0.1 eV and no vibrational terms. r²SCAN relaxed the atoms to about 0.025 eV/Å, and ran climbing-image elastic bands to 0.06, at the one k-point (¼, ¼, ¼) and without the program's default test that a top has only one unstable direction. Its energies are single points with a search for lower electronic states, on a shifted 2×2×2 mesh, with a smooth cutoff centred on 510 eV, and are extrapolated to no smearing. PBEsol and RPBE have the same structures, scaled to the host's volume in that functional, with no relaxation or search of their own, so a very low barrier can come out negative. They start from r²SCAN's state, or for a foreign guest from V to Ni afresh, with a moment on it.", "search": "The learned potential PET-MAD-S 1.6 tried 24 random vacancies, each with up to three of its nearest like atoms. 23 stayed open at both ends of a hop with a barrier, and each took its easiest such hop. r²SCAN ran 12 of them for the host's own atom, and these are among those that it confirmed. So they aren't a fair sample of all its sites, and probably favour that atom over a guest. A guest starts from that atom's band. The potential also relaxed three bowed paths for it, and r²SCAN ran the lowest that went another way, if that was about as low. Other neighbours' hops, and the vacancy's way back round the guest, weren't tried.", "definitions": "The substitution energy is that of exchanging a host atom for the guest, with both elements as reservoirs. It and the binding count from any lower state to which the host relaxed once its atom was put back (host_settled_by_eV). A vacancy's formation energy is against its own element too. The binding is positive where the guest makes the vacancy cheaper to form. The barrier is the path's top over its start. The activation over the host's own atom is the guest's barrier, less that atom's on the same hop and less the binding. An element's reference is its crystal, relaxed in each functional: hexagonal close-packed Ti; body-centred cubic W. A rate is (kT/h) exp(−barrier/kT), with that prefactor assumed, for a guest that is already at the start. It ignores the hop back, and so is no rate of diffusion. Neighbours lie within 0.45 Å of the sum of the two covalent radii. Charges and volumes are Bader's, and are null where the program warned of unstable basins at or beside the guest, and for Be, whose charges proved erratic. Moments are Hirshfeld's, and in a host that is otherwise no magnet a small one on the cell alone may be an artefact. atoms_near lists those within 3.6 Å of the guest, by their x, y and z from it in Å. band is at the one k-point, and gives each image's distance of the guest from its start in Å, and its energy in eV. Of the other bands, an unfinished one was usually stopped as too high, so its top is no saddle, and one to no well ends under 0.05 eV below its top. band's_warnings are the program's own codes. estimated_change_at_a_relaxed_volume_eV comes from the pressures and the bulk modulus, and isn't included in any value.", "lab_check": "This sort of host hasn't been checked. In metallic glasses, changes between guests in the main method's mean activation over the host's own atom missed those in measured activation energies of diffusion by 105% of their size.", "known_errors": "Sites differ, and one guest's barriers in one host scatter by a median 60% of their mean. A missed path leaves a barrier too high. Twice as many bowed paths from another seed moved 48 barriers by a mean of 0.000 eV (0.0% of their mean size). Going from the one k-point to the mesh moved 1309 barriers of voids and vacancies by a mean of 0.05 eV (5% of their mean size), and a 3×3×3 mesh then moved 16 voids' barriers by a mean of 0.02 eV (1% of their mean size). VASP's r²SCAN, on the same structures, differed from 23 barriers by a mean of 0.005 eV (0.5% of their mean size). The test of a top's order left 13 voids' barriers unchanged, 12 of them in metallic glasses. Three more, in trial cells of nitrides, gave no comparison, as the repeat found a lower start. No larger cell was tried.", "the_host": {"cells": "3 periodic cells with no surface, chosen from four or five for a low energy and no strong Bragg peak, though so small a cell can be partly ordered or demixed. Learned potentials quenched them from the melt (NEP89, under 1 GPa, at about 2 and 10 K/ps). The learned PET-MAD-S 1.6 annealed each briefly and kept whichever of 580 or more local disturbances, swaps of unlike atoms among them, lowered it, and r²SCAN relaxed it to about zero stress. Such a glass can still settle further, and a deposited film can be more porous, less pure or crystalline.", "atoms_in_a_cell": {"Si": 72, "W": 36}, "in_r²SCAN_without_spin": {"density_g_cm3": 9.02, "one_cell's_rough_bulk_modulus_GPa": 180, "states_at_the_Fermi_level_per_eV_and_atom": 0.32, "mean_Bader_charges_e": {"Si": -0.1, "W": 0.2}}}, "over_the_hops": {"on_W_sites": {"substitution_energy_eV": {"count": 4, "mean": {"r²SCAN": -1.03, "PBEsol": -1.01, "RPBE": -0.96}, "r²SCAN's_range": [-1.52, -0.6], "r²SCAN's_standard_error": 0.22, "methods'_agreement_beyond_0.05_eV": {"on_each_member's_sign": {"agree": 4, "disagree": 0}, "on_each_pair's_order": {"agree": 6, "disagree": 0}}}, "binding_to_the_vacancy_eV": {"count": 4, "mean": {"r²SCAN": -0.23, "PBEsol": -0.19, "RPBE": -0.19}, "r²SCAN's_range": [0.07], "r²SCAN's_standard_error": 0.14, "methods'_agreement_beyond_0.05_eV": {"on_each_member's_sign": {"agree": 3, "disagree": 0, "too_close_to_tell": 1}, "on_each_pair's_order": {"agree": 5, "disagree": 0, "too_close_to_tell": 1}}}, "barrier_eV": {"count": 4, "mean": {"PBEsol": 1.37, "RPBE": 1.25}, "r²SCAN's_range": [0.69], "r²SCAN's_standard_error": 0.22, "methods'_agreement_beyond_0.05_eV": {"on_each_member's_sign": {"agree": 4, "disagree": 0}, "on_each_pair's_order": {"agree": 5, "disagree": 0, "too_close_to_tell": 1}}}, "activation_over_the_host's_own_atom_eV": {"count": 4, "mean": {"PBEsol": -0.79, "RPBE": -0.8}, "r²SCAN's_range": [-1.36, -0.26], "r²SCAN's_standard_error": 0.27, "methods'_agreement_beyond_0.05_eV": {"on_each_member's_sign": {"agree": 4, "disagree": 0}, "on_each_pair's_order": {"agree": 5, "disagree": 1}}}}}, "hops": [{"hop": 1, "cell": 1, "between_sites_of": "W", "barrier_eV": {"r²SCAN": 1.29, "PBEsol": 1.4, "RPBE": 1.34}, "end_over_start_eV": {"r²SCAN": 0.59, "PBEsol": 0.64, "RPBE": 0.64}, "substitution_energy_eV": {"r²SCAN": -0.7, "PBEsol": -0.72, "RPBE": -0.68}, "binding_to_the_vacancy_eV": {"r²SCAN": -0.45, "PBEsol": -0.32, "RPBE": -0.34}, "activation_over_the_host's_own_atom_eV": {"r²SCAN": -1.36, "PBEsol": -1.16, "RPBE": -1.18}, "barrier_of_the_host's_own_atom_eV": {"r²SCAN": 3.1, "PBEsol": 2.87, "RPBE": 2.85}, "vacancy's_formation_energy_with_no_guest_eV": {"PBEsol": 0.67, "RPBE": 0.39}, "log10_of_the_hop's_rate_per_s": {"100 °C": {"r²SCAN": -4.5, "PBEsol": -6.0, "RPBE": -5.2, "spread": 1.5}, "400 °C": {"r²SCAN": 3.5, "PBEsol": 2.7, "RPBE": 3.1, "spread": 0.8}}, "in_r²SCAN": {"with_no_vacancy": {"distance_from_the_site_Å": 0.1, "neighbours": {"Si": {"count": 9, "shortest_Å": 2.42, "mean_Å": 2.59}, "W": {"count": 2, "shortest_Å": 2.78, "mean_Å": 3.09}}, "charge_e": 1.22, "volume_Å³": 9.3, "moment_μB": 0.0}, "at_the_start": {"neighbours": {"Si": {"count": 9, "shortest_Å": 2.41, "mean_Å": 2.58}, "W": {"count": 1, "shortest_Å": 3.41, "mean_Å": 3.41}}, "volume_Å³": 9.9, "moment_μB": 0.0, "atoms_near": "Si -0.97 1.99 0.95; Si -0.57 -2.21 -0.95; Si -0.52 0.47 -2.42; Si -1.30 -0.97 1.99; Si 0.63 2.22 -1.16; Si -2.38 0.64 -0.79; Si 2.02 0.71 1.48; Si 1.03 -2.00 1.31; Si 2.50 0.65 -1.23; W -2.98 -1.64 0.20; Si 0.78 -1.51 -3.10"}, "at_the_top": {"neighbours": {"Si": {"count": 10, "shortest_Å": 2.46, "mean_Å": 2.8}, "W": {"count": 2, "shortest_Å": 3.52, "mean_Å": 3.57}}, "charge_e": 1.3, "volume_Å³": 11.0, "moment_μB": 0.0, "atoms_near": "Si -1.76 -1.68 -0.34; Si 1.18 1.59 1.59; Si 1.77 1.36 -1.35; Si -1.41 1.00 -2.13; Si -0.20 -0.24 2.76; Si -0.19 2.69 -0.93; Si -0.03 -0.77 -2.84; Si -2.36 0.43 1.75; Si 2.31 -1.13 1.58; Si 1.03 -2.85 0.32; Si -1.70 2.58 0.92; W 3.34 0.94 0.56"}, "moving_most_across_the_top": "the guest", "at_the_end": {"neighbours": {"Si": {"count": 8, "shortest_Å": 2.57, "mean_Å": 2.66}, "W": {"count": 3, "shortest_Å": 3.06, "mean_Å": 3.31}}, "charge_e": 1.25, "volume_Å³": 10.6, "moment_μB": 0.0}, "jump_Å": 2.5, "neighbours_left_behind": 7, "other_atoms_that_moved_over_1_Å": ["Si 1.1"], "band": [[0.0, 0.0], [0.0, 0.09], [0.0, 0.52], [0.0, 0.62], [0.2, 0.71], [1.1, 1.33], [1.9, 0.97], [2.2, 0.79], [2.3, 0.72], [2.5, 0.81], [2.5, 0.68]], "moved_with_spin": false, "rise_in_the_cell's_pressure_from_start_to_top_GPa": -0.35, "estimated_change_at_a_relaxed_volume_eV": {"barrier": 0.0}}}, {"hop": 2, "cell": 1, "between_sites_of": "W", "end_over_start_eV": {"r²SCAN": -1.18, "PBEsol": -1.07, "RPBE": -1.0}, "substitution_energy_eV": {"r²SCAN": -1.28, "PBEsol": -1.25, "RPBE": -1.18}, "binding_to_the_vacancy_eV": {"r²SCAN": -0.04, "PBEsol": -0.07, "RPBE": -0.06}, "activation_over_the_host's_own_atom_eV": {"PBEsol": -0.42, "RPBE": -0.43}, "barrier_of_the_host's_own_atom_eV": {"r²SCAN": 2.32, "PBEsol": 2.43, "RPBE": 2.23}, "vacancy's_formation_energy_with_no_guest_eV": {"r²SCAN": 2.34, "PBEsol": 2.19, "RPBE": 1.98}, "log10_of_the_hop's_rate_per_s": {"100 °C": {"r²SCAN": -10.6, "PBEsol": -13.4, "RPBE": -10.6, "spread": 2.8}, "400 °C": {"r²SCAN": 0.1, "PBEsol": -1.4, "RPBE": 0.1, "spread": 1.5}}, "in_r²SCAN": {"with_no_vacancy": {"distance_from_the_site_Å": 0.1, "neighbours": {"Si": {"count": 8, "shortest_Å": 2.49, "mean_Å": 2.66}, "W": {"count": 5, "shortest_Å": 2.68, "mean_Å": 2.9}}, "charge_e": 1.25, "volume_Å³": 9.2, "moment_μB": 0.0}, "at_the_start": {"neighbours": {"Si": {"count": 8, "shortest_Å": 2.5, "mean_Å": 2.65}, "W": {"count": 4, "shortest_Å": 2.67, "mean_Å": 2.85}}, "charge_e": 1.25, "volume_Å³": 9.4, "moment_μB": 0.0}, "at_the_top": {"neighbours": {"Si": {"count": 5, "shortest_Å": 2.41, "mean_Å": 2.58}, "W": {"count": 4, "shortest_Å": 2.98, "mean_Å": 3.13}}, "charge_e": 1.26, "volume_Å³": 11.2, "moment_μB": 0.0, "atoms_near": "Si 0.64 -0.42 2.29; Si -0.81 0.66 -2.18; Si -2.38 -0.13 0.49; Si 1.97 -0.13 -1.51; W 2.85 -0.30 0.82; W -1.45 1.31 2.31; W -2.23 2.10 -0.59; Si -2.22 -1.78 -1.32; Si -0.08 -2.90 1.63; Si -0.03 3.01 -1.52; W 1.56 2.02 2.20; Si -0.47 3.29 0.98"}, "moving_most_across_the_top": "the guest", "at_the_end": {"neighbours": {"Si": {"count": 11, "shortest_Å": 2.49, "mean_Å": 2.69}, "W": {"count": 1, "shortest_Å": 3.38, "mean_Å": 3.38}}, "charge_e": 1.25, "volume_Å³": 9.8, "moment_μB": 0.0}, "jump_Å": 3.01, "neighbours_left_behind": 7, "other_atoms_that_moved_over_1_Å": [], "band": [[0.0, 0.0], [0.0, 0.21], [0.1, 0.97], [0.1, 1.0], [0.0, 0.33], [0.0, 0.09], [0.4, 0.6], [1.3, 1.82], [2.1, 1.16], [2.8, -0.35], [3.0, -1.01]], "moved_with_spin": false, "rise_in_the_cell's_pressure_from_start_to_top_GPa": 0.56, "estimated_change_at_a_relaxed_volume_eV": {"barrier": 0.01}}}, {"hop": 3, "cell": 2, "between_sites_of": "W", "barrier_eV": {"r²SCAN": 0.69, "PBEsol": 0.66, "RPBE": 0.59}, "end_over_start_eV": {"r²SCAN": 0.0, "PBEsol": -0.17, "RPBE": -0.1}, "substitution_energy_eV": {"r²SCAN": -1.52, "PBEsol": -1.4, "RPBE": -1.36}, "binding_to_the_vacancy_eV": {"PBEsol": -0.44, "RPBE": -0.42}, "activation_over_the_host's_own_atom_eV": {"r²SCAN": -0.26, "PBEsol": -0.5, "RPBE": -0.45}, "barrier_of_the_host's_own_atom_eV": {"r²SCAN": 1.42, "PBEsol": 1.6, "RPBE": 1.46}, "vacancy's_formation_energy_with_no_guest_eV": {"PBEsol": 1.51, "RPBE": 1.26}, "log10_of_the_hop's_rate_per_s": {"100 °C": {"r²SCAN": 3.6, "PBEsol": 3.9, "RPBE": 4.9, "spread": 1.3}, "400 °C": {"r²SCAN": 8.0, "PBEsol": 8.2, "RPBE": 8.7, "spread": 0.7}}, "in_r²SCAN": {"with_no_vacancy": {"distance_from_the_site_Å": 0.1, "neighbours": {"Si": {"count": 6, "shortest_Å": 2.51, "mean_Å": 2.63}, "W": {"count": 6, "shortest_Å": 2.7, "mean_Å": 3.04}}, "charge_e": 1.32, "volume_Å³": 9.9, "moment_μB": 0.0}, "at_the_start": {"neighbours": {"Si": {"count": 6, "shortest_Å": 2.49, "mean_Å": 2.61}, "W": {"count": 5, "shortest_Å": 2.83, "mean_Å": 3.11}}, "charge_e": 1.3, "volume_Å³": 10.4, "moment_μB": 0.0, "atoms_near": "Si 1.12 -0.58 -2.15; Si -2.42 0.03 -0.57; Si -0.38 2.41 0.72; Si -0.09 -2.56 0.71; Si 0.22 -0.25 2.67; Si 2.70 -0.18 0.55; W -1.98 -1.05 1.72; W 1.67 1.73 1.83; W -1.33 -0.53 -2.86; W -1.66 2.32 -1.48; W -1.92 -2.45 -1.10; Si 0.76 2.89 -1.57; Si -2.30 1.60 2.05"}, "at_the_top": {"neighbours": {"Si": {"count": 8, "shortest_Å": 2.58, "mean_Å": 2.77}, "W": {"count": 2, "shortest_Å": 3.18, "mean_Å": 3.18}}, "charge_e": 1.32, "volume_Å³": 11.4, "moment_μB": 0.0, "atoms_near": "Si -1.30 -1.30 1.80; Si -0.99 -2.38 -0.50; Si 0.39 1.68 -1.98; Si 1.97 1.37 1.11; Si 1.47 -2.32 0.59; Si 2.64 -0.70 -0.70; Si -0.20 -0.69 -2.87; Si -2.61 1.69 0.03; W -3.03 -0.84 -0.48; W -2.02 0.91 -2.29; Si 0.82 -1.37 2.85; Si -0.74 1.34 3.17; Si 0.88 -2.80 -2.07"}, "moving_most_across_the_top": "the guest", "at_the_end": {"neighbours": {"Si": {"count": 8, "shortest_Å": 2.5, "mean_Å": 2.66}, "W": {"count": 3, "shortest_Å": 3.09, "mean_Å": 3.17}}, "charge_e": 1.29, "volume_Å³": 10.6, "moment_μB": 0.0}, "jump_Å": 2.47, "neighbours_left_behind": 6, "other_atoms_that_moved_over_1_Å": [], "band": [[0.0, 0.0], [0.1, 0.09], [0.3, 0.16], [0.8, 0.16], [1.0, 0.13], [1.0, 0.2], [1.4, 0.55], [1.9, 0.72], [2.3, 0.38], [2.5, 0.2], [2.5, 0.04]], "moved_with_spin": false, "rise_in_the_cell's_pressure_from_start_to_top_GPa": -0.13, "estimated_change_at_a_relaxed_volume_eV": {"barrier": 0.0}}}, {"hop": 4, "cell": 3, "between_sites_of": "W", "barrier_eV": {"r²SCAN": 1.36, "PBEsol": 1.46, "RPBE": 1.34}, "end_over_start_eV": {"r²SCAN": -0.76, "PBEsol": -0.55, "RPBE": -0.59}, "substitution_energy_eV": {"r²SCAN": -0.6, "PBEsol": -0.65, "RPBE": -0.6}, "binding_to_the_vacancy_eV": {"r²SCAN": 0.07, "PBEsol": 0.07, "RPBE": 0.07}, "activation_over_the_host's_own_atom_eV": {"PBEsol": -1.09, "RPBE": -1.12}, "barrier_of_the_host's_own_atom_eV": {"r²SCAN": 2.56, "PBEsol": 2.48, "RPBE": 2.4}, "vacancy's_formation_energy_with_no_guest_eV": {"r²SCAN": 1.39, "PBEsol": 1.53, "RPBE": 1.28}, "log10_of_the_hop's_rate_per_s": {"100 °C": {"r²SCAN": -5.5, "PBEsol": -6.8, "RPBE": -5.3, "spread": 1.5}, "400 °C": {"r²SCAN": 3.0, "PBEsol": 2.2, "RPBE": 3.1, "spread": 0.9}}, "in_r²SCAN": {"with_no_vacancy": {"distance_from_the_site_Å": 0.1, "neighbours": {"Si": {"count": 9, "shortest_Å": 2.46, "mean_Å": 2.6}, "W": {"count": 3, "shortest_Å": 3.07, "mean_Å": 3.18}}, "charge_e": 1.23, "volume_Å³": 9.5, "moment_μB": 0.0}, "at_the_start": {"neighbours": {"Si": {"count": 9, "shortest_Å": 2.46, "mean_Å": 2.62}, "W": {"count": 2, "shortest_Å": 3.09, "mean_Å": 3.18}}, "charge_e": 1.23, "volume_Å³": 9.9, "moment_μB": 0.0}, "at_the_top": {"neighbours": {"Si": {"count": 8, "shortest_Å": 2.33, "mean_Å": 2.66}, "W": {"count": 2, "shortest_Å": 2.96, "mean_Å": 3.1}}, "charge_e": null, "moment_μB": 0.0}, "moving_most_across_the_top": "the guest", "at_the_end": {"neighbours": {"Si": {"count": 10, "shortest_Å": 2.48, "mean_Å": 2.66}, "W": {"count": 3, "shortest_Å": 3.27, "mean_Å": 3.35}}, "charge_e": 1.25, "volume_Å³": 9.8, "moment_μB": 0.0}, "jump_Å": 2.92, "neighbours_left_behind": 7, "other_atoms_that_moved_over_1_Å": [], "band": [[0.0, 0.0], [0.1, 0.0], [0.3, 0.57], [0.9, 0.23], [0.6, 0.64], [0.2, 0.35], [0.2, 0.17], [1.4, 1.45], [2.6, -0.21], [2.9, -0.7], [2.9, -0.75]], "band's_warnings": ["neb_end_point"], "moved_with_spin": false, "rise_in_the_cell's_pressure_from_start_to_top_GPa": 0.49, "estimated_change_at_a_relaxed_volume_eV": {"barrier": 0.01}}}], "run_times": ["r²SCAN relaxations and elastic bands in our DFT code, for a hop into a vacancy, 4 runs (107 atoms): 31 to 55 s each on one H200.", "searches for lower electronic states, and single points in r²SCAN, PBEsol and RPBE, in our DFT code, 6 runs (107 to 108 atoms): 21 to 77 s each on one H200.", "a search for paths on the learned potential PET-MAD-S 1.6, 4 runs (107 atoms): 414 to 480 s each on 4 vCPUs (AMD EPYC).", "r²SCAN relaxations and elastic bands in our DFT code, for a hop into a vacancy, 4 runs (107 atoms): 276 to 1,042 s each on 16 vCPUs (AMD EPYC, AMD EPYC 9755, Intel Xeon 6975P-C).", "searches for lower electronic states, and single points in r²SCAN, PBEsol and RPBE, in our DFT code, 8 runs (107 to 108 atoms): 376 to 4,357 s each on 16 vCPUs (AMD EPYC, AMD EPYC 9R45, Intel Xeon, Intel Xeon 6975P-C).", "r²SCAN relaxations in our DFT code, of a guest on the host's site, 4 runs (108 atoms): 92 to 215 s each on 8 vCPUs (AMD EPYC, Intel Xeon).", "r²SCAN relaxation of an element's crystal in our DFT code, 2 runs (1 to 2 atoms): 9 to 12 s each on 8 vCPUs (AMD EPYC).", "PBEsol relaxation of an element's crystal in our DFT code, 2 runs (1 to 2 atoms): 7 to 8 s each on 8 vCPUs (AMD EPYC).", "RPBE relaxation of an element's crystal in our DFT code, 2 runs (1 to 2 atoms): 8 s each on 8 vCPUs (AMD EPYC).", "searches for lower electronic states, and single points in r²SCAN, PBEsol and RPBE, in our DFT code (108 atoms): 27 s on one H100."]}